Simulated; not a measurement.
{"material": "amorphous SiO₂/largely crystalline HfO₂ with an oxide layer of 75% Dy and 25% Lu", "family": "dipole layers between amorphous silica and largely crystalline hafnia", "design": {"dopant": "Dy", "codopant": "Lu", "share": 25}, "added_cations_1e14_per_cm2": {"Dy": 5.44, "Lu": 1.81}, "method": "Learned potentials made this structure. NEP89 quenched the two films, and PET-MAD relaxed them, and then, with every mass set to 25 u, melted the middle of the stack at 5000 K, held it at 3200 K for 4.5 ps, cooled it to 1400 K in 9 ps and then to 100 K, and relaxed it. r²SCAN in our DFT code at 500 eV (PAW, Γ point, dipole correction) then relaxed it for up to 12 steps, towards 0.12 eV/Å. Atoms tagged 0 stayed where the potentials put them, and those tagged 2 moved as one body. The undoped stacks' and crystalline oxides' values were calculated beforehand in our DFT code, with the same PAW files. A threshold shift is the vacuum step of a blank, which is the same stack with a layer of HfO₂, less this stack's. The learned potential is poor for open 4f shells, so it melted Y in place of Dy, and only the DFT relaxation tells the two apart. There Dy is trivalent, with its 4f electrons held in the core, so their levels are left out of the gap.", "check_against_measurements": "This method missed its check: for six elements, differences between mean shifts were 0.32 V off, where 0.25 was allowed and predicting no change gives 0.44. That supports a large change's direction, and not its size. The other quantities are unchecked. Measured with Dy alone, in other stacks: about −0.25 V from a 1 nm cap, of which an unknown share reached the interface (Van Elshocht et al., Journal of Vacuum Science and Technology B 27, 209, 2009). No measured shift was compared for Lu.", "limits": "There is no silicon channel, gate metal or fixed charge, and the layer was put at the interface by hand. The potentials have no explicit long-range electrostatics. PET-MAD's energies favour large dipoles more than r²SCAN's do, so it probably exaggerates differences between layers. The slab's free faces can set its gap. The melt's height is fixed by an assumed volume for each oxide, which the added thickness mostly repeats.", "note": "This is one small glass. Its step scatters from glass to glass by 0.6 to 1.2 V, depending on the layer, so only the mean of many is a prediction. A state's shares are as our DFT code divides it among the atoms, and another division would give other shares.", "caution": "Some of these results are doubtful; see the notes after them.", "zero_of_the_shifts": "The blank only adds HfO₂ to HfO₂, which should shift nothing, yet its vacuum step lies 0.26 ± 0.05 V from that of the stack with no layer, for an unknown cause. So the zero of these shifts is unsure by about that much, and those from the blank were mostly more negative than the measured ones.", "threshold_shift_of_all_cells_V": {"mean": -0.38, "standard_error": 0.07, "cells": 128, "mean_from_the_stack_with_no_layer": -0.116}, "r2SCAN": {"vacuum_step_hafnia_less_silica_eV": -1.915, "slab_gap_eV": 3.285, "highest_filled_state_shares": {"O": 0.9, "Si": 0.01, "Hf": 0.01, "Dy": 0.02, "Lu": 0.07}, "lowest_empty_state_shares": {"O": 0.4, "Si": 0.0, "Hf": 0.6, "Dy": 0.0, "Lu": 0.0}, "threshold_shift_V": 0.093, "largest_force_left_eV_per_angstrom": 0.092, "dopants": {"Dy": {"effective_coordination_number": 5.27, "oxygen_bond_angstrom": 2.274, "share_of_its_oxygens_on_Si": 0.44, "share_of_its_oxygens_on_Hf": 0.56}, "Lu": {"effective_coordination_number": 5.66, "oxygen_bond_angstrom": 2.234, "share_of_its_oxygens_on_Si": 0.38, "share_of_its_oxygens_on_Hf": 0.46}}, "Si_O_Si_bridges": 42, "oxygens_on_one_Si": 12, "O_O_bonds": 0}, "structure_from_the_learned_potentials": {"cell_angstrom": [10.5, 10.5, 29.0], "elements": "O O Si O O O O O O Si Si Si Si O O Si O Si O O O Si Si O O Si O O Si O O O O Si O Si Si O O Si O O O O O O O O Si O O O Si O O O O Si Si Si Si O Si Si O O O O O Si O O Hf O O Hf O Hf Hf O O O Hf Hf O O Hf O Hf O Hf O O O Hf O Hf O O O O O Hf O O O O O O O O O O O O O O O O Hf O O Hf Hf O O O Hf O O Hf Hf O O O Hf O O Hf Hf O Hf Hf Hf O Dy O O O Dy Dy O Dy O O O Dy O O Dy Lu O Lu O", "tags": "11001001010010001110111011101010100111100110100101100101011000010011101021212121212121112222221211111221222211121111211111121122221122221221212211111111111111111111", "positions_angstrom": [[3.455, 3.864, 10.065], [4.412, 8.365, 9.862], [0.344, 5.976, 6.166], [9.718, 9.804, 5.355], [3.047, 1.92, 8.427], [4.152, 6.838, 7.853], [7.251, 0.693, 5.239], [1.582, 6.148, 13.455], [0.529, 8.757, 7.473], [6.245, 0.899, 10.819], [0.458, 9.596, 8.845], [3.5, 6.407, 6.426], [4.523, 7.12, 10.902], [6.832, 5.11, 6.716], [0.654, 3.058, 7.898], [5.507, 4.121, 6.584], [6.914, 10.442, 9.704], [0.091, 8.797, 11.01], [7.864, 5.501, 9.201], [6.113, 8.684, 7.859], [5.995, 2.812, 13.583], [4.252, 2.806, 9.149], [7.223, 5.634, 10.753], [4.323, 5.068, 5.969], [10.058, 9.493, 12.334], [2.133, 10.412, 14.089], [3.065, 8.047, 16.314], [5.189, 3.599, 8.092], [1.448, 1.986, 8.825], [5.562, 2.706, 5.712], [5.604, 5.989, 10.519], [8.28, 10.356, 7.442], [7.429, 1.618, 11.698], [6.818, 10.139, 8.125], [4.544, 0.043, 5.323], [2.237, 3.57, 11.138], [5.664, 2.422, 15.138], [5.451, 0.004, 11.887], [1.44, 9.255, 10.137], [5.759, 1.071, 5.876], [3.595, 9.379, 7.473], [5.03, 7.912, 12.228], [6.108, 0.948, 15.705], [9.48, 6.137, 7.096], [1.181, 1.106, 13.687], [8.721, 3.647, 7.446], [3.735, 7.748, 5.464], [1.4, 2.327, 10.417], [0.486, 8.895, 5.839], [1.174, 4.826, 11.07], [0.38, 7.261, 11.527], [1.92, 6.02, 6.644], [4.563, 8.34, 8.277], [8.575, 2.804, 13.774], [1.916, 9.595, 5.394], [3.044, 6.598, 11.24], [0.292, 7.362, 5.27], [4.812, 9.411, 12.847], [7.365, 2.956, 12.664], [8.717, 0.44, 5.971], [3.476, 9.358, 5.845], [0.119, 4.393, 5.687], [10.071, 3.192, 6.681], [1.599, 6.174, 11.838], [9.642, 1.796, 5.969], [0.574, 0.648, 8.469], [3.274, 9.864, 13.091], [2.819, 3.501, 12.604], [5.227, 1.921, 10.103], [8.234, 5.179, 7.583], [2.802, 0.129, 15.621], [5.866, 0.78, 7.472], [6.622, 5.897, 22.234], [8.532, 5.498, 17.884], [4.873, 7.01, 21.944], [8.578, 9.141, 16.435], [6.62, 4.524, 23.707], [4.972, 9.841, 19.63], [1.374, 3.233, 23.335], [6.708, 5.714, 20.057], [3.123, 4.524, 23.705], [5.034, 5.681, 18.052], [8.373, 8.483, 23.33], [1.282, 9.617, 19.709], [1.375, 9.738, 21.748], [10.004, 5.635, 20.113], [8.411, 4.233, 19.484], [1.14, 2.805, 17.724], [3.121, 5.897, 22.232], [3.122, 9.774, 23.706], [10.123, 0.65, 22.23], [10.122, 4.526, 23.707], [3.123, 2.083, 23.761], [6.623, 7.333, 23.759], [10.185, 6.911, 18.558], [1.374, 4.488, 21.751], [1.434, 9.163, 16.513], [8.669, 2.814, 17.607], [3.357, 3.188, 19.09], [4.793, 0.539, 17.969], [6.68, 8.214, 16.582], [8.371, 4.488, 21.752], [8.373, 3.233, 23.334], [10.128, 8.394, 19.99], [10.123, 2.085, 23.759], [3.122, 7.333, 23.757], [4.873, 1.762, 21.944], [10.123, 7.336, 23.758], [6.657, 0.477, 20.076], [1.193, 5.56, 18.145], [9.945, 0.301, 16.161], [8.371, 9.738, 21.746], [10.13, 0.429, 19.941], [8.421, 8.008, 18.299], [4.645, 8.24, 18.39], [6.581, 8.467, 19.928], [8.372, 7.012, 21.943], [1.591, 8.063, 18.425], [10.258, 7.938, 16.514], [8.327, 9.51, 19.723], [3.116, 5.609, 20.008], [1.403, 0.167, 17.959], [10.142, 1.548, 18.103], [6.622, 0.647, 22.234], [6.502, 3.374, 16.185], [3.101, 0.003, 20.14], [10.122, 9.776, 23.7], [1.374, 8.483, 23.331], [4.872, 9.735, 21.749], [1.374, 1.765, 21.944], [6.468, 7.138, 18.419], [1.446, 4.111, 19.459], [4.874, 4.486, 21.749], [6.623, 2.083, 23.76], [6.623, 9.774, 23.705], [4.873, 8.481, 23.333], [2.978, 5.248, 16.307], [8.372, 1.764, 21.943], [3.122, 0.647, 22.235], [4.894, 4.437, 19.632], [1.372, 7.013, 21.942], [3.104, 6.5, 17.699], [10.122, 5.898, 22.235], [4.874, 3.232, 23.332], [6.55, 3.253, 19.294], [8.345, 4.377, 15.81], [8.23, 0.098, 17.986], [7.316, 4.198, 11.611], [9.638, 9.063, 9.696], [3.037, 1.915, 17.195], [10.148, 7.513, 13.809], [8.57, 9.08, 14.474], [9.62, 0.596, 13.841], [4.091, 2.723, 15.422], [5.604, 9.121, 14.206], [5.384, 5.75, 14.175], [4.88, 9.451, 16.204], [7.766, 6.742, 11.795], [1.134, 9.129, 14.481], [3.517, 4.775, 14.27], [6.744, 1.711, 17.791], [10.122, 3.089, 19.703], [6.773, 7.128, 13.724], [8.585, 6.179, 14.667]]}, "structure_after_r2SCAN": {"cell_angstrom": [10.5, 10.5, 29.0], "elements": "O O Si O O O O O O Si Si Si Si O O Si O Si O O O Si Si O O Si O O Si O O O O Si O Si Si O O Si O O O O O O O O Si O O O Si O O O O Si Si Si Si O Si Si O O O O O Si O O Hf O O Hf O Hf Hf O O O Hf Hf O O Hf O Hf O Hf O O O Hf O Hf O O O O O Hf O O O O O O O O O O O O O O O O Hf O O Hf Hf O O O Hf O O Hf Hf O O O Hf O O Hf Hf O Hf Hf Hf O Dy O O O Dy Dy O Dy O O O Dy O O Dy Lu O Lu O", "tags": "11001001010010001110111011101010100111100110100101100101011000010011101021212121212121112222221211111221222211121111211111121122221122221221212211111111111111111111", "positions_angstrom": [[3.425, 3.856, 10.041], [4.347, 8.384, 9.851], [0.344, 5.976, 6.166], [9.718, 9.804, 5.355], [3.05, 1.91, 8.405], [4.152, 6.838, 7.853], [7.251, 0.693, 5.239], [1.477, 6.148, 13.351], [0.529, 8.757, 7.473], [6.235, 0.906, 10.78], [0.458, 9.596, 8.845], [3.5, 6.407, 6.426], [4.442, 7.107, 10.85], [6.832, 5.11, 6.716], [0.654, 3.058, 7.898], [5.507, 4.121, 6.584], [6.94, 10.45, 9.696], [-0.018, 8.738, 10.932], [7.847, 5.53, 9.177], [6.113, 8.684, 7.859], [5.878, 2.859, 13.428], [4.24, 2.808, 9.129], [7.174, 5.674, 10.697], [4.323, 5.068, 5.969], [9.902, 9.414, 12.238], [1.982, 10.462, 13.855], [2.935, 8.149, 16.111], [5.189, 3.599, 8.092], [1.452, 1.977, 8.8], [5.562, 2.706, 5.712], [5.556, 6.016, 10.461], [8.28, 10.356, 7.442], [7.415, 1.611, 11.691], [6.818, 10.139, 8.125], [4.544, 0.043, 5.323], [2.195, 3.546, 11.094], [5.521, 2.496, 14.979], [5.41, -0.014, 11.787], [1.379, 9.235, 10.163], [5.759, 1.071, 5.876], [3.595, 9.379, 7.473], [4.903, 7.894, 12.194], [5.941, 1.016, 15.536], [9.48, 6.137, 7.096], [0.983, 1.1, 13.408], [8.721, 3.647, 7.446], [3.735, 7.748, 5.464], [1.392, 2.288, 10.393], [0.486, 8.895, 5.839], [1.11, 4.782, 10.98], [0.276, 7.198, 11.406], [1.92, 6.02, 6.644], [4.563, 8.34, 8.277], [8.456, 2.902, 13.717], [1.916, 9.595, 5.394], [2.969, 6.554, 11.168], [0.292, 7.362, 5.27], [4.686, 9.433, 12.721], [7.279, 3.007, 12.574], [8.717, 0.44, 5.971], [3.476, 9.358, 5.845], [0.119, 4.393, 5.687], [10.071, 3.192, 6.681], [1.507, 6.139, 11.738], [9.642, 1.796, 5.969], [0.574, 0.648, 8.469], [3.154, 9.926, 12.885], [2.754, 3.504, 12.566], [5.233, 1.948, 10.088], [8.234, 5.179, 7.583], [2.635, 0.234, 15.386], [5.866, 0.78, 7.472], [6.496, 5.951, 22.002], [8.423, 5.556, 17.671], [4.748, 7.064, 21.71], [8.454, 9.188, 16.225], [6.495, 4.578, 23.474], [4.838, 9.915, 19.414], [1.249, 3.287, 23.102], [6.582, 5.786, 19.833], [2.998, 4.578, 23.472], [4.896, 5.766, 17.84], [8.248, 8.538, 23.097], [1.151, 9.697, 19.477], [1.25, 9.793, 21.515], [9.879, 5.699, 19.888], [8.283, 4.298, 19.256], [1.008, 2.897, 17.507], [2.996, 5.951, 21.999], [2.997, 9.828, 23.474], [9.998, 0.704, 21.998], [9.997, 4.581, 23.474], [2.998, 2.137, 23.528], [6.498, 7.387, 23.526], [10.054, 6.977, 18.33], [1.249, 4.542, 21.518], [1.294, 9.252, 16.295], [8.534, 2.881, 17.427], [3.228, 3.275, 18.866], [4.637, 0.628, 17.779], [6.531, 8.298, 16.39], [8.246, 4.542, 21.519], [8.248, 3.287, 23.101], [10.0, 8.468, 19.754], [9.998, 2.139, 23.526], [2.997, 7.387, 23.524], [4.748, 1.816, 21.711], [9.998, 7.39, 23.525], [6.53, 0.547, 19.84], [1.078, 5.647, 17.943], [9.821, 0.319, 15.915], [8.246, 9.792, 21.514], [10.002, 0.5, 19.734], [8.286, 8.058, 18.084], [4.501, 8.322, 18.184], [6.453, 8.541, 19.702], [8.247, 7.067, 21.71], [1.468, 8.15, 18.208], [10.141, 8.002, 16.299], [8.201, 9.567, 19.492], [2.994, 5.687, 19.8], [1.265, 0.266, 17.739], [10.024, 1.643, 17.916], [6.497, 0.702, 22.001], [6.357, 3.422, 16.042], [2.967, 0.079, 19.916], [9.997, 9.83, 23.467], [1.249, 8.538, 23.098], [4.747, 9.789, 21.516], [1.249, 1.819, 21.711], [6.329, 7.213, 18.191], [1.322, 4.193, 19.237], [4.748, 4.54, 21.516], [6.498, 2.137, 23.527], [6.498, 9.828, 23.472], [4.748, 8.535, 23.1], [2.839, 5.337, 16.116], [8.247, 1.818, 21.71], [2.997, 0.702, 22.002], [4.774, 4.506, 19.4], [1.247, 7.067, 21.709], [2.974, 6.597, 17.493], [9.997, 5.953, 22.002], [4.748, 3.286, 23.1], [6.414, 3.327, 19.086], [8.204, 4.413, 15.602], [8.12, 0.163, 17.767], [7.259, 4.217, 11.506], [9.587, 9.055, 9.605], [2.903, 2.0, 16.978], [10.051, 7.512, 13.67], [8.39, 9.098, 14.287], [9.43, 0.612, 13.627], [3.957, 2.832, 15.244], [5.46, 9.19, 14.093], [5.41, 5.751, 14.143], [4.718, 9.54, 16.048], [7.71, 6.776, 11.745], [1.045, 9.148, 14.271], [3.466, 4.878, 14.126], [6.612, 1.757, 17.61], [10.006, 3.154, 19.494], [6.689, 7.23, 13.66], [8.488, 6.25, 14.559]]}, "notes_on_the_results": {"known_limit": "Where our DFT code holds a lanthanide's 4f shell in the core, it uses pslibrary's PAW files with an added f projector. That projector was set by agreement with VASP, so a repeat in VASP isn't wholly independent. "}, "run_times": ["melt and quench of 2 cells with the learned potential PET-MAD, 64 runs (164 atoms): 1,991 to 6,834 s each on 4 vCPUs (AMD EPYC, Intel Xeon).", "r²SCAN relaxation in our DFT code, 128 runs (164 atoms): 151 to 884 s each on 16 vCPUs (AMD EPYC, Intel Xeon).", "HSE06 single point in our DFT code, 4 runs (164 atoms): 485 to 964 s each on 16 vCPUs (AMD EPYC, Intel Xeon)."]}